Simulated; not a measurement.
{"formula": "C10H8O6Zn", "space_group": "C2/c", "property": "band gap under pressure", "method": {"name": "r²SCAN+rVV10, from cells of slightly less and more volume with the shape and atoms relaxed, at 0 K", "program": "dft", "known_error": "In our tests of r²SCAN on nine mostly stiff crystals without moments, the gap's dE/d ln V was on average 1.0 eV from the measured one and its dE/dP 7 meV per GPa, though a soft crystal's error per GPa can be many times that."}, "notes": ["The remaining notes are on the crystal's structure and ground state.", "The gap in r²SCAN+rVV10 is typically 20 to 30% too narrow, by our tests."], "caution": "Some of these results are doubtful; see the notes after them.", "structure": {"cell": {"a": 16.44, "b": 8.464, "c": 7.261, "beta": 97.66}, "sites": [["Zn", "4e", 0, 0.0859, 0.25], ["H", "8f", 0.0524, 0.3965, 0.018], ["H", "8f", 0.1393, 0.5078, 0.122], ["H", "8f", 0.1533, 0.3256, 0.0046], ["H", "8f", 0.24, 0.0989, 0.7852], ["C", "8f", 0.0965, 0.128, 0.5945], ["C", "8f", 0.1145, 0.3898, 0.0905], ["C", "8f", 0.1741, 0.1936, 0.5405], ["C", "8f", 0.178, 0.2791, 0.3752], ["C", "8f", 0.2461, 0.1662, 0.6613], ["O", "8f", 0.0278, 0.1641, 0.5037], ["O", "8f", 0.1024, 0.0375, 0.7337], ["O", "8f", 0.1077, 0.3055, 0.2583]], "relaxed_in": "r²SCAN+rVV10", "starting_structure": "a measured one from the Crystallography Open Database"}, "values": {"gap_slope_with_pressure_meV_per_GPa": 38.1, "gap_slope_with_log_volume_eV": -0.48, "least_direct_gap_slope_with_log_volume_eV": -0.71, "hydrostatic_bulk_modulus_GPa": 12.7}, "ground_state": {"method": "r²SCAN+rVV10", "program": "dft", "energy_above_hull_meV_per_atom": 234, "band_gap_eV": 2.61, "magnetic_order": "none"}, "notes_on_the_results": {"notes": ["With 2% less and more volume (steps of 0.02 in ln V), and the shape and atoms relaxed, the pressure changes by +0.27 and −0.24 GPa, which is a bulk modulus of 12.7 GPa. Each 1% of volume changes a by 0.16%, b by 0.01% and c by 0.86%, and the angles too.", "The r²SCAN+rVV10 gap changes by +10 meV when squeezed and by −9 meV when stretched, so dE/d ln V is −0.48 eV and dE/dP is 38.1 meV per GPa.", "The least direct gap changes by +15 meV when squeezed and by −14 meV when stretched, so its dE/d ln V is −0.71 eV and its dE/dP is 56.0 meV per GPa.", "A slope of under 1 eV in the volume is within the method's error, so even its sign is unsure."]}, "run_times": {"this_property": ["r²SCAN+rVV10 relaxation in a fixed cell, 9 runs (50 atoms, 80 k-points): from 28 s (5 steps) to 57 s (10 steps) on 16 vCPUs (AMD EPYC), summing to 6.0 min.", "r²SCAN+rVV10 single point with band energies, 3 runs (50 atoms, 24 k-points): from 10 s (bands at 34 k-points) to 16 s (bands at 35 k-points) on 16 vCPUs (AMD EPYC), summing to 38 s.", "Together these used 1.8 vCPU-hours."]}}